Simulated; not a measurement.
{"formula": "Y4Al", "space_group": "I4/m", "property": "a calculation that gave no result", "of": {"calculation": "magnetocrystalline anisotropy", "settings": {"functional": "r2SCAN", "self-consistent": false}}, "method": {"name": "magnetocrystalline anisotropy, for the crystal as relaxed in r²SCAN", "program": "dft"}, "notes": ["The remaining notes are on the crystal's structure and ground state.", "r²SCAN can give a metal moments that are too large, or that the real one lacks, and can choose the wrong order."], "structure": {"cell": {"a": 9.018, "c": 3.68}, "sites": [["Y", "8h", 0.233, 0.4183, 0], ["Al", "2a", 0, 0, 0]], "relaxed_in": "r²SCAN", "starting_structure": "a calculated one from the Alexandria database"}, "ground_state": {"method": "r²SCAN", "program": "dft", "energy_above_hull_meV_per_atom": 36, "magnetic_order": "antiferromagnetic"}, "notes_on_the_results": {"notes": ["The anisotropy is not settled, since the spins' response to spin–orbit coupling could not be solved."]}, "run_times": {"this_calculation": ["r²SCAN single point with force-theorem magnetic anisotropy, stopped by an error, 2 runs (10 atoms, 162 k-points, spin-polarised): 40 s to 2.2 min each on 16 vCPUs (AMD EPYC)."]}}